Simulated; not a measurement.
{"formula": "Ba3In2O4S2", "space_group": "I4/mmm", "property": "refractive index and optical absorption", "method": {"name": "r²SCAN by independent particles, moved to HSE06's gap, without excitons, local fields, phonons or spin–orbit coupling", "program": "dft", "known_error": "In our tests on 54 crystals with direct gaps over 1.2 eV, it missed the refractive index measured below the gap by 3% on average, while Abbe numbers were about a quarter too high, and absorption near the edge was often only half the measured."}, "notes": ["The onsets share the error of HSE06's gap. In our tests on 150 semiconductors to which it gave 1 to 4 eV, HSE06 missed the measured gap by 0.3 eV on average, and was up to about 1 eV too narrow in ionic ones.", "The remaining notes are on the crystal's structure and ground state.", "The gap of an oxide of Zn, Cd, In or tetravalent Sn in r²SCAN is often half the real one."], "caution": "Some of these results are doubtful; see the notes after them.", "values": {"refractive_index_at_long_wavelengths": 2.21, "electronic_permittivity": 4.89, "refractive_index_at_589_nm": 2.37, "refractive_index_at_589_nm_by_polarisation": {"across c": 2.33, "along c": 2.46}, "birefringence_at_long_wavelengths": 0.019, "birefringence_at_589_nm": 0.128, "abbe_number": null, "onset_of_direct_absorption_at_1_per_μm_eV": 1.39, "onset_above_band_gap_eV": 0.1, "onset_of_direct_absorption_at_10_per_μm_eV": 3.96, "direct_absorption_at_589_nm_per_μm": 3.2, "efficiency_of_an_ideal_solar_cell_0.5_μm_thick_by_direct_absorption_percent": 26.5}, "structure": {"cell": {"a": 4.322, "c": 23.701}, "sites": [["Ba", "2a", 0, 0, 0], ["Ba", "4e", 0, 0, 0.1665], ["In", "4e", 0, 0, 0.4091], ["O", "8g", 0, 0.5, 0.0753], ["S", "4e", 0, 0, 0.3045]], "relaxed_in": "r²SCAN", "starting_structure": "a calculated one from the Alexandria database"}, "ground_state": {"method": "r²SCAN", "program": "dft", "energy_above_hull_meV_per_atom": 83, "magnetic_order": "none"}, "notes_on_the_results": {"notes": ["Every transition is moved up by 0.57 eV, which makes the least direct gap 1.29 eV, as in HSE06. That is also its band gap.", "The transition across r²SCAN's least direct gap, at Γ, is weak: its Kane energy 2|p|²/m is 0.65 eV, as a mean over polarisations (0.98 across c and 0.00 along c). That is summed over the 2 transitions within about 0.03 eV of the lowest. The first transition at that point whose mean Kane energy is 1 eV or more lies 0.64 eV higher.", "Some polarisation reaches 1 per μm at 1.33 eV, and at 1.90 eV all of them do, a spread of 0.57 eV. By axis, it is first reached at 1.33 eV across c and 1.90 eV along c. In between, the strongest absorption falls back to 1.4 per μm, at 1.89 eV.", "Up to 8 eV, the mean ε₂, smoothed by 0.1 eV, has peaks of 1.3 at 2.8 eV, 2.4 at 4.8 eV and 8.2 at 7.0 eV.", "Light of 589 nm lies above the direct gap, so the index there is the real part of a complex one, which we haven't tested and which can change fast with the wavelength. The mean index doesn't rise from 656 nm to 486, where it is 2.34 and 2.33, so it has no Abbe number.", "Sunlight (AM1.5G) offers 36.0 mA/cm² above the band gap of 1.29 eV, of which a film 500 nm thick on a mirror, with no reflection at its front, absorbs 29.0. With only the radiative loss of a perfect absorber with that gap, a film's efficiency would be 26.5%.", "Spin–orbit coupling, which is left out, narrows the band gap by 0.06 eV, and may move the onsets by as much."]}, "run_times": {"this_property": ["HSE06 single point with band energies (11 atoms, 147 k-points, bands at 3 k-points): 26 s on 16 vCPUs (AMD EPYC).", "r²SCAN single point with independent-particle optics (11 atoms, 128 k-points, 64-point k-mesh for the optics, 104 bands, k·p interpolation between the k-points): 44 s on 4 vCPUs (AMD EPYC).", "r²SCAN single point with independent-particle optics (11 atoms, 128 k-points, 1 k-point for the optics, 31 empty bands): 17 s on 4 vCPUs (AMD EPYC).", "Together these used 11 vCPU-minutes."]}}